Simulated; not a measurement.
{"formula": "Rb2NpSnSe4", "space_group": "P2/m", "property": "Bader charges", "method": {"name": "r²SCAN+rVV10, with Bader's analysis of the density", "program": "our DFT code", "known_error": "In our tests on over 100 crystals, our DFT code's and VASP's mean charges of an element differed by 0.01 e in the median, and by about 0.3 e at most, in perchlorates, where our DFT code's match a calculation with all the electrons."}, "notes": ["Sites are numbered by element in the order of the structure's list, and are given only where an element's atoms differ by 0.05 e or more.", "A Bader charge is not an oxidation state: in a salt it's usually smaller, and in an alloy it also counts how the atoms share the space.", "Our own script averages the atoms' charges, and gives any maximum of the density on a bond between two like atoms of a non-metal or metalloid to those atoms.", "The values leave out spin–orbit coupling.", "The remaining notes are on the crystal's structure and ground state.", "A partly filled 5f shell has several states in r²SCAN, and a calculation can end in one that is up to 0.1 eV per atom above the lowest, with another gap and another ranking of the magnetic orders.", "The ground state's moments on neptunium are the spins alone, without the orbital moments that spin–orbit coupling brings. The real moments on neptunium, and their order, may be quite different, or they may vanish.", "r²SCAN puts the filled 5f levels of neptunium too high and the empty ones too low, so the real gap may be much wider than r²SCAN's.", "r²SCAN+rVV10 can choose the wrong magnetic order, or give one to a crystal that really has none."], "values": {"mean_charges_e": {"Rb": 0.79, "Np": 1.89, "Sn": 0.98, "Se": -1.11}, "charges_of_unlike_sites_e": {"Se1": -1.14, "Se2": -1.08}, "mean_basin_volumes_Å3": {"Rb": 28.8, "Np": 21.1, "Sn": 24.1, "Se": 37.2}}, "structure": {"cell": {"a": 7.55, "b": 4.288, "c": 8.127, "beta": 107.08}, "sites": [["Rb", "1a", 0, 0, 0], ["Rb", "1e", 0.5, 0.5, 0], ["Np", "1f", 0, 0.5, 0.5], ["Sn", "1g", 0.5, 0, 0.5], ["Se", "2m", 0.2209, 0, 0.6959], ["Se", "2n", 0.2488, 0.5, 0.3031]], "relaxed_in": "r²SCAN+rVV10", "starting_structure": "a calculated one from the Alexandria database"}, "ground_state": {"method": "r²SCAN+rVV10", "program": "our DFT code", "energy_above_hull_meV_per_atom": 23, "magnetic_order": "antiferromagnetic"}, "run_times": {"this_property": ["Our DFT code, r²SCAN+rVV10 single point with Bader charges (16 atoms, 72 k-points, spin-polarised): 2.2 min on 16 vCPUs (Intel Xeon)."]}}